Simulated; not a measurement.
{"formula": "AlN", "space_group": "P6_3mc", "property": "the elastic constants, and the bulk, shear and Young's moduli", "method": {"name": "small strains, starting from the crystal as relaxed in r²SCAN+D3", "program": "our DFT code", "run_in": "r²SCAN+D3", "as_run": ["Our DFT code strained the relaxed crystal, in r²SCAN+D3."], "in_general": "The cell is strained slightly along each independent direction, its atoms are relaxed, and the elastic constants are read from the stresses, in the ground state's own method and magnetic order. The moduli are Hill's means for a dense polycrystal at 0 K. They say how a perfect crystal gives at first, and nothing of when it yields or breaks. Our DFT code, VASP or ABINIT gives the forces and stresses, and our own scripts fit the constants to them. Outside our DFT code they also relax the atoms, and they correct VASP's stress for its cutoff."}, "notes": ["Our DFT code strained the relaxed crystal, in r²SCAN+D3."], "structure": {"cell": {"a": 3.098, "c": 4.961}, "sites": [["Al", "2b", "1/3", "2/3", 0], ["N", "2b", "1/3", "2/3", 0.3818]], "relaxed_in": "r²SCAN+D3", "starting_structure": "a measured one from the Crystallography Open Database"}, "values": {"bulk_modulus_in_GPa": 214, "shear_modulus_in_GPa": 133, "Young's_modulus_in_GPa": 331}, "notes_on_the_results": {"notes": ["Elastic constants in GPa (atoms relaxed under strains of about 1%, x along a and y in the plane of a and b): C₁₁ = 413, C₁₂ = 142, C₁₃ = 109, C₃₃ = 386, C₄₄ = 124.", "A polycrystal, by Hill's mean: bulk modulus 214 GPa, shear modulus 133 GPa, Young's modulus 331 GPa, Poisson's ratio 0.24."]}, "run_times": {"this_calculation": ["Our DFT code, r²SCAN+D3 relaxation in a fixed cell for the elastic constants, 4 runs (4 atoms, 600 k-points): from 6 s to 46 s (both of those: 4 steps) on 4 vCPUs (Intel Xeon), summing to 80 s."]}}